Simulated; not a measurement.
{"formula": "MgPdPt4As", "space_group": "P4/mmm", "property": "Bader charges", "method": {"name": "r²SCAN, with Bader's analysis of the density", "program": "our DFT code", "known_error": "In our tests on over 100 crystals, our DFT code's and VASP's mean charges of an element differed by 0.01 e in the median, and by about 0.3 e at most, in perchlorates, where our DFT code's match a calculation with all the electrons."}, "notes": ["A Bader charge is not an oxidation state: in a salt it's usually smaller, and in an alloy it also counts how the atoms share the space.", "Our own script averages the atoms' charges, and gives any maximum of the density on a bond between two like atoms of a non-metal or metalloid to those atoms.", "Electrons between the atoms, as in an electride, count as an atom's unless the density has a maximum there.", "The values leave out spin–orbit coupling."], "structure": {"cell": {"a": 3.944, "c": 7.129}, "sites": [["Mg", "1a", 0, 0, 0], ["Pd", "1c", 0.5, 0.5, 0], ["Pt", "4i", 0, 0.5, 0.2802], ["As", "1d", 0.5, 0.5, 0.5]], "relaxed_in": "r²SCAN", "starting_structure": "a calculated one from the Open Quantum Materials Database"}, "values": {"mean_charges_e": {"Mg": 1.66, "Pd": -0.29, "Pt": -0.46, "As": 0.46}, "mean_basin_volumes_Å3": {"Mg": 5.1, "Pd": 16.8, "Pt": 19.1, "As": 12.5}}, "ground_state": {"method": "r²SCAN", "program": "our DFT code", "energy_above_hull_meV_per_atom": 7, "magnetic_order": "none"}, "run_times": {"this_property": ["Our DFT code, r²SCAN single point with Bader charges (7 atoms, 810 k-points): 20 s on 4 vCPUs (AMD EPYC)."]}}